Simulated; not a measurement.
{"film": "Rh", "face": "Rh(111)", "precursor": "Rh(CH2CHCH2)3", "co_reactants": ["O3", "H2"], "about": "A calculated cycle of thermal atomic layer deposition (ALD), in growth on one face of the film itself, so it says nothing of nucleation on another material. Its values are calculated, and use a measurement only where they say so. The precursor and the process may never have been tried, and volatility wasn't calculated. * marks an adsorbed species, (g) a gas and (s) a solid. Formulas show which atoms are joined, and no multiple bonds.", "caveat": "In rev-vdW-DF2's tests of this slab with Cl, CO and an adatom, a finer k-mesh than the energies' moved an energy of adsorption by up to 0.01 eV (0.6%), a wider cell (where the site was the same) by 0.04 eV (2.1%), and more held layers by 0.06 eV (3.0%), where the percentages are of those energies' mean size. The clean slab has no moment in rev-vdW-DF2, but r²SCAN+rVV10 has a magnetic state that is 3 meV an atom lower, which isn't used.", "series": ["Thermal ALD on Rh(111) with O3 and then H2, in which the metal's precursor changes", "Thermal ALD on Rh(111) from Rh(CH2CHCH2)3, in which the co-reactant changes", "Thermal ALD from Rh(CH2CHCH2)3 and O3 and then H2, in which the film or its face changes"], "conditions": "Rh(CH2CHCH2)3 at 10 Pa for 2 s, then O3 at 100 Pa for 10 s, then H2 at 100 Pa for 10 s, each followed by 5 s in vacuum.", "method": {"slab": "The slab was cut from the crystal at rev-vdW-DF2's lattice (a = 3.811 Å), and is 6.6 Å thick, with its lowest 50% of atoms held.", "dft": "Plane-wave PAW DFT in our DFT code. Each adsorbed fragment and each step was calculated alone on a slab about 11 to 14 Å wide. Learned potentials proposed poses and paths, and rev-vdW-DF2 gave the structures and the adsorbates' harmonic vibrations. r²SCAN+rVV10, optB88-vdW and RPBE are single points on those. optB88-vdW is close kin to rev-vdW-DF2, so their agreement shows little. RPBE has no dispersion, and can leave a molecule unbound on those structures, which acts as a false barrier to its landing, so its kinetics means little for bulky precursors.", "network": "The steps were listed by rule: the loss of each ligand, the scissions of small fragments, chosen transfers of H and of ligands, and the ways to volatile products. A step outside that list may be faster. A metal complex or silane that any of our cycles doses is taken only in the pose in which it lands, even where a step makes it on the face. Some have a form that is lower by 0.2 to about 2 eV, so such a step can be far too slow. A larger ligand breaks down only by the one or two routes that a rough search with the learned potential PET-MAD found easiest, and takes H in one order. That choice matters: for one Ru precursor, adding other cycles' carbon fragments cut the growth 7 to 600 times, and the precursor's own deposition thousands of times.", "rates": "Harmonic transition-state theory, on the adsorbates' own modes less a saddle's lowest, with those under 50 cm⁻¹ raised to that, and ideal gases with their full entropy. There's no tunnelling, and equivalent paths count once. Diffusion and a molecule's landing in its adsorbed state are assumed to have no barrier. An atom joins or leaves a solid, with no barrier, as a bare adatom. On a flat face a lone one usually lies well above the solid, so the last ligand may leave more easily at a real step or island. A metal atom can also do so with one of the face's O, as at a kink, and in a further run with one halogen. Either can give etching, which may or may not be real. Where DFT's layers of a compound film's own elements, or of Al or Zn, gather into islands, atoms also pass straight between those and the solids, which can speed etching as well as growth, though a step's values are a lone adatom's. Other atoms first have to leave theirs.", "simulation": "Our own mean-field rate equations, with 15 sites a nm² and nothing fitted to measurements, ran from the clean face for up to 100 cycles. Residues can go on building up for thousands, so even a growth that isn't marked as still changing may later fall, or stop. By-products never return, one with a metal, Si or B but no C or H leaves no faster than its vapour pressure in that functional allows (where it isn't also a reactant, and the calculated solids and 100 Pa of O2 can make it up; RPBE's is often many powers of ten above the others', and can give false etching), and the face keeps its structure. In a cycle, residues stay on top and block the face, and a solid that their chemical potentials favour is only noted. The precursor was also run by itself, on the steps that all its cycles on this face share, and once more with its metal's carbides, nitrides, oxides and phosphides free to grow and one atomic layer of the film within reach. Any carbon of its own can also become graphite, with no barrier, in a third such run, and in no other. In those three its own O, and its N except on a nitride, are crowded as its other fragments are. No other solid has a surface of its own, so the model can miss the growth of an oxide that ends a real window. The cycles ended sooner only where they repeated exactly, or were very slow to integrate. Any others are marked as still changing if their deposit varied by over 5% plus 0.005 atoms a nm² in the last 30, unless they swing. A swing's mean can depend on the time steps. Bare foreign adatoms that are under 1e-20 a site name no solid, unless the face also holds islands of them, or bare carbon chains.", "crowding": "A fragment's binding weakens as in DFT's layers of it, or of one with the same two or more atoms other than H, and steeply beyond the densest, which a small cell can make too sharp for a large ligand. Any other, and NH3, is raised by the layer's spreading pressure times its van der Waals footprint, and if it's volatile by at most its binding. Any attraction in DFT's layers is left out, unless single atoms gather into islands. A gas with a calculated vapour pressure counts as volatile above 1e-4 Pa, a sharp switch that can itself start or stop the growth. Only this cycle's own layers lend their curves, so another cycle on this face may crowd the same fragment differently. A molecule that may lie on top of the layer takes almost no room, so one that evaporates slowly can pile up past a layer. A metal complex's saddle is raised as its reactants are, and any other by the mean of its two sides. There are no hydrogen bonds between unlike species, so NH3 and H2O are hindered too much. In 5678 of our rev-vdW-DF2 calculations of a fragment or a saddle in a layer of another, made after this rule was chosen, the mean rise was 0.52 eV, and 0.80 eV by this rule, whose mean error was 0.50 eV (77% of the rises' mean size). 40% of those layers were of O, CO, Cl or F, and 75% on pure metals. A full layer can jam, since a step's products need their whole size in it, which can give a false lack of growth. Growth can be very sensitive to those sizes: making one residue 7% smaller cut one cycle's a hundredfold, and giving fragments that differ only in H their own sizes, in place of one, moved some onsets by over 200 K, in several functionals alike. The model also assumes that H crowds only H, that bare metal atoms crowd only each other, that a co-reactant's own O, N, halogen, Si, B, Al or Zn species crowd only each other (but for O beside a halide or oxide precursor), and that all the rest crowd each other. In DFT's layers those groups do crowd each other. The assumption stands in for a real layer's defects and for reactions on top of it, so the groups' amounts can add up to more than a real face holds. One further run has a single group. Where a layer was calculated in two cells, and its lone fragment binds more strongly in the wider one than in the narrower, that gain is left out, as is any smaller repulsion."}, "checks_against_measurements": ["This model missed our pass mark against published processes (70% of each outcome right, and temperatures within 50 K, better than guessing their median and 75% in order). So did an earlier version, whose cases guided its changes. It ran at its own doses, on flat faces, and is fitted to no case, but wasn't built blind to any. Growth counted, self-limited or not, at any temperature that the paper tried, unless one foreign solid stayed favoured. The figures are rev-vdW-DF2's. Its new cases are too few for a pass. Of 6 processes that grew the metal, it grew it in 3, but all of those are just old cases with one more dose. In 6 that grew an oxide or a nitride, it grew no metal, but nothing else either. For 7 precursors, its temperatures of decomposition were a mean 219 K from the published ones (42% of the absolute temperature; +162 K with its sign), or 120 K (23%; +40 K) if their carbon can become graphite, against 85 K for guessing their median. Many of the published ones are only upper bounds, and one is disputed. On the old cases, which are no test of the changes, it grew the metal in 19 of the 24 that did (RPBE in 4, and rev-vdW-DF2 in 2 if every adsorbate crowds every other), and wrongly in 3 of the 11 that didn't. It was off by 78 K (16%; +58 K) in 18 lowest reported temperatures of growth, against 47 K for guessing, and by 267 K (50%; +255 K) in 8 of decomposition, or 126 K (24%; +37 K) with graphite, against 86 K. Temperatures outside 50 to 650 °C count as those ends, and without graphite 9 of the 15 precursors didn't decompose below 650 °C. Most of the processes that grew the metal burn the ligands of Ru, Rh or Ir, and none confirms the model's growth from a chloride, or of a silicide or an aluminide.", "Against the tabulated enthalpies of 26 whole reactions of 12 precursors (halides, carbonyls and RuO₄), for each molecule of precursor, the mean absolute error was 1.57 eV (47% of the mean size) in rev-vdW-DF2, 1.59 (47%) in r²SCAN+rVV10, 1.94 (57%) in optB88-vdW and 1.76 (52%) in RPBE. Every one was too far uphill in every method, so the methods' spread doesn't show this error. VASP repeated three of them in all but RPBE, and was a further 0.05 to 0.36 eV uphill (2% to 13% of the error). In rev-vdW-DF2, 93 differences between them of over 0.3 eV (5.1 on average) were 15% off, and 95% had the right sign. So rev-vdW-DF2 missed our pass mark (0.5 eV and 15%). For 3 that burn two precursors' ligands, the mean absolute error was 5.53 eV (8.9% of the mean size) in rev-vdW-DF2, 4.46 (7.1%) in r²SCAN+rVV10, 5.67 (9.1%) in optB88-vdW and 4.88 (7.8%) in RPBE. So rev-vdW-DF2 missed our pass mark (the same).", "Against 15 barriers of small molecules on Ru, Rh, Ir and NiAl, derived from measurements (three are those of functionals that match molecular beams, one of them RPBE), the mean absolute error was 0.41 eV (46% of the mean size) in rev-vdW-DF2, 0.50 (55%) in r²SCAN+rVV10, 0.35 (39%) in optB88-vdW and 0.16 (18%) in RPBE. On average rev-vdW-DF2 put the 7 from the gas 0.56 eV (77%) too low, the 5 splittings on the surface 0.29 eV (31%) too low and the 3 recombinations 0.28 eV (22%) too high. In rev-vdW-DF2, 29 differences between them of over 0.2 eV (0.87 on average) were 58% off, and 86% had the right sign. So rev-vdW-DF2 missed our pass mark (0.2 eV and 25%, with differences under 50% off and 85% right in sign). RPBE met it. Trends between faces are barely tested. No measured case had a halogen, a precursor or a large ligand, or was on Mo or a silicide.", "Against 9 binding energies of H, O and small molecules on Ru, Rh and Ir, derived from measurements, the mean absolute error was 0.33 eV (29% of the mean size) in rev-vdW-DF2, 0.49 (43%) in r²SCAN+rVV10, 0.33 (29%) in optB88-vdW and 0.29 (25%) in RPBE. In rev-vdW-DF2, all of them were too strong. RPBE's error is mostly that of NH₃ and two alkanes, which it binds too weakly or not at all. In rev-vdW-DF2, 7 differences between them of over 0.2 eV (0.61 on average) were 25% off, and 100% had the right sign. So rev-vdW-DF2 missed our pass mark (0.2 eV and 25%, with differences under 50% off and 85% right in sign). Trends between faces are barely tested. No measured case had a halogen, a precursor or a large ligand, or was on Mo or a compound."], "this_network": {"fragments": 60, "steps": {"with a saddle": 117, "with an estimated top": 3, "dropped, since a fragment of theirs falls apart by itself": 1, "left out for want of a value": 1}, "layers": 11, "left_out": ["CH2* + O* → CH* + OH*"]}, "how_steps_are_given": "Each functional's list is the reaction energy and the barrier (electronic, in eV), and log10 of the rate constant per second at 200, 300 and 400 °C. All are for the bare face, and count from reactants that lie apart, so crowding changes them. A rate is the constant times each reactant's coverage, and a landing's is for one site at its dose's pressure. The bonds and the prefactor are rev-vdW-DF2's, and the prefactor goes with the electronic barrier at 300 °C. The lists of fastest steps rank only scissions, chosen transfers and desorption, and not additions or most other reverse steps, which may be faster.", "cycle": {"simulation": "rev-vdW-DF2's at 275 °C", "outcome": "self-limited growth", "its last cycle's balance for each Rh atom, to two figures, without traces but with side reactions, which an endless supply of gas can make huge": "Rh(CH2CHCH2)3(g) + 1.2e+07 O3(g) + 5.4 H2(g) → Rh(s) + 9 CO2(g) + 1.8e+07 O2(g) + 13 H2O(g)", "route": "One closed route along that cycle's net flows, for one unit of Rh. Others run beside it, so its net reaction needn't be the balance. On balance this route takes up no H2.", "net": {"reaction": "Rh(CH2CHCH2)3(g) + 51/2 O3(g) → Rh(s) + 9 CO2(g) + 51/2 O2(g) + 15/2 H2O(g)", "electronic energy, and free energy at 200, 300 and 400 °C with each gas at 1 bar, in eV": {"rev-vdW-DF2": [-87.9, -98.09, -100.31, -102.48], "r²SCAN+rVV10": [-99.94, -110.12, -112.34, -114.51], "optB88-vdW": [-89.11, -99.29, -101.52, -103.69], "RPBE": [-91.27, -101.45, -103.68, -105.84]}, "agreement": "The functionals agree on the sign at 300 °C, where they differ by up to 12.03 eV, or 12% of its mean size.", "by_other_methods": {"about": "Enthalpy at 298 K, partly from measurement. The gases and the solid's free atoms are in each method, in Gaussians, with rev-vdW-DF2's vibrations. The atoms condense by their elements' measured enthalpies of sublimation (CRC Handbook, 2000), and a compound forms from its elements in rev-vdW-DF2. It has no spin–orbit coupling, whose lowering of a heavy atom would put deposition further downhill. No rate or simulation uses it. Against the tabulated enthalpies of 12 reductions of gaseous halides and oxides by H₂, the mean absolute error was 0.46 eV (20% of the mean size) in ωB97M-V, 0.55 (23%) in ωB97M(2) and 0.35 (15%) in CCSD(T). So ωB97M-V missed our pass mark (0.5 eV and 15%). On the 26 reactions by which the slabs' methods were checked, the mean absolute error was 0.72 eV (21% of the mean size) in ωB97M-V, 0.85 (25%) in ωB97M(2) and 0.32 (9.4%) in CCSD(T). On the 3 that burn ligands, the mean absolute error was 1.68 eV (2.7% of the mean size) in ωB97M-V, 1.68 (2.7%) in ωB97M(2) and 0.32 (2.1%) in CCSD(T) (on the 1 that gave a value). No scored case had Rh or Ir.", "enthalpy_at_25_°C_eV": {"CCSD(T)": -97.61, "ωB97M-V": -105.61, "ωB97M(2)": -104.07}}}, "doses": [{"dose": "Rh(CH2CHCH2)3", "sum": "Rh(CH2CHCH2)3(g) → Rh(s) + 3 CCHC* + 6 H2(g)", "steps": [{"step": "Rh(CH2CHCH2)3(g) → Rh(CH2CHCH2)3*", "rev-vdW-DF2": [-2.86, 0.0, 3.7, 3.7, 3.7], "r²SCAN+rVV10": [-3.39, 0.0, 3.7, 3.7, 3.7], "optB88-vdW": [-2.84, 0.0, 3.7, 3.7, 3.7], "RPBE": [-0.22, 0.0, 0.7, 0.2, -0.1]}, {"step": "Rh(CH2CHCH2)3* → Rh(CH2CHCH2)2* + CH2CHCH2*", "rev-vdW-DF2": [-0.93, 0.0, 13.0, 13.1, 13.1], "r²SCAN+rVV10": [-1.04, 0.0, 13.0, 13.1, 13.1], "optB88-vdW": [-0.96, 0.02, 13.0, 13.1, 13.1], "RPBE": [-1.23, 0.0, 13.0, 13.1, 13.1], "bonds_at_the_saddle": "Rh–C 2.63 Å", "log10_prefactor": 13.1}, {"step": "Rh(CH2CHCH2)2* → Rh(CH2CHCH2)(CH2CHCH)* + H*", "rev-vdW-DF2": [-0.5, 0.34, 9.9, 10.4, 10.7], "r²SCAN+rVV10": [-0.62, 0.27, 10.7, 11.0, 11.3], "optB88-vdW": [-0.41, 0.45, 8.8, 9.4, 9.9], "RPBE": [-0.34, 0.49, 8.4, 9.1, 9.6], "bonds_at_the_saddle": "C–H 1.39 Å", "log10_prefactor": 13.4}, {"step": "Rh(CH2CHCH2)(CH2CHCH)* → Rh(CH2CHCH2)* + CH2CHCH*", "rev-vdW-DF2": [0.38, 0.4, 9.1, 9.8, 10.4], "r²SCAN+rVV10": [0.45, 0.46, 8.5, 9.4, 10.0], "optB88-vdW": [0.4, 0.43, 8.8, 9.6, 10.2], "RPBE": [0.1, 0.2, 11.3, 11.6, 11.9], "bonds_at_the_saddle": "Rh–C 3.12 Å", "log10_prefactor": 13.4}, {"step": "Rh(CH2CHCH2)* → Rh* + CH2CHCH2*", "rev-vdW-DF2": [0.16, 0.38, 8.5, 9.1, 9.5], "r²SCAN+rVV10": [0.1, 0.34, 9.0, 9.5, 9.8], "optB88-vdW": [0.17, 0.41, 8.1, 8.8, 9.2], "RPBE": [0.56, 0.82, 3.8, 5.2, 6.2], "bonds_at_the_saddle": "Rh–C 2.18 Å", "log10_prefactor": 12.4}, {"step": "CH2CHCH2* → CH2CHCH* + H*", "times": "2", "rev-vdW-DF2": [0.06, 0.53, 8.2, 9.0, 9.5], "r²SCAN+rVV10": [0.0, 0.5, 8.6, 9.3, 9.8], "optB88-vdW": [0.17, 0.66, 6.9, 7.9, 8.6], "RPBE": [0.19, 0.68, 6.7, 7.7, 8.4], "bonds_at_the_saddle": "C–H 1.60 Å", "log10_prefactor": 13.7}, {"step": "CH2CHCH* → CH2CHC* + H*", "times": "3", "rev-vdW-DF2": [-0.22, 0.32, 10.7, 11.1, 11.4], "r²SCAN+rVV10": [-0.28, 0.3, 10.9, 11.3, 11.5], "optB88-vdW": [-0.15, 0.4, 9.9, 10.4, 10.8], "RPBE": [-0.17, 0.38, 10.1, 10.6, 11.0], "bonds_at_the_saddle": "C–H 1.57 Å", "log10_prefactor": 13.9}, {"step": "CH2CHC* → CHCHC* + H*", "times": "3", "rev-vdW-DF2": [0.02, 0.55, 8.4, 9.2, 9.8], "r²SCAN+rVV10": [-0.09, 0.49, 9.1, 9.8, 10.3], "optB88-vdW": [0.13, 0.66, 7.2, 8.2, 9.0], "RPBE": [0.15, 0.68, 7.0, 8.1, 8.9], "bonds_at_the_saddle": "C–H 1.58 Å", "log10_prefactor": 14.1}, {"step": "CHCHC* → CCHC* + H*", "times": "3", "rev-vdW-DF2": [0.23, 0.75, 6.4, 7.6, 8.4], "r²SCAN+rVV10": [0.19, 0.75, 6.4, 7.6, 8.4], "optB88-vdW": [0.32, 0.84, 5.5, 6.8, 7.8], "RPBE": [0.29, 0.81, 5.8, 7.1, 8.0], "bonds_at_the_saddle": "C–H 1.63 Å", "log10_prefactor": 14.2}, {"step": "2 H* → H2*, with no saddle by assumption", "times": "6", "note": "Many starts of H2* fell apart as they relaxed on the learned potential PET-MAD, so the simulation lets it split and rejoin with no saddle, beside any path that has one. DFT didn't test that.", "reaction_energy_eV": {"rev-vdW-DF2": 0.57, "r²SCAN+rVV10": 0.62, "optB88-vdW": 0.53, "RPBE": 0.53}}, {"step": "H2* → H2(g)", "times": "6", "rev-vdW-DF2": [0.47, 0.47, 9.4, 10.2, 10.7], "r²SCAN+rVV10": [0.65, 0.65, 7.4, 8.6, 9.3], "optB88-vdW": [0.39, 0.39, 10.3, 10.9, 11.3], "RPBE": [0.22, 0.22, 12.0, 12.3, 12.6], "log10_prefactor": 14.3}, {"step": "Rh* → Rh(s)", "reaction_energy_eV": {"rev-vdW-DF2": -1.55, "r²SCAN+rVV10": -1.62, "optB88-vdW": -1.47, "RPBE": -1.36}}]}, {"dose": "O3", "sum": "51/2 O3(g) + 3 CCHC* → 9 CO2(g) + 51/2 O2(g) + 3/2 H2O(g) + 6 O*", "steps": [{"step": "O3(g) → O2* + O*", "times": "51/2", "note": "No minimum was found for O3*, whose pieces stand for it.", "rev-vdW-DF2": [-5.22, 0.0, 5.1, 5.0, 5.0], "r²SCAN+rVV10": [-5.83, 0.0, 5.1, 5.0, 5.0], "optB88-vdW": [-5.32, 0.0, 5.1, 5.0, 5.0], "RPBE": [-4.15, 0.0, 5.1, 5.0, 5.0]}, {"step": "CCHC* → CHC* + C*", "times": "3", "rev-vdW-DF2": [-0.02, 1.13, 2.1, 4.2, 5.6], "r²SCAN+rVV10": [-0.18, 1.13, 2.2, 4.2, 5.6], "optB88-vdW": [0.04, 1.13, 2.2, 4.2, 5.6], "RPBE": [0.07, 1.18, 1.6, 3.7, 5.2], "bonds_at_the_saddle": "C–C 2.15 Å", "log10_prefactor": 14.1}, {"step": "CHC* + O* → CHCO*", "times": "3", "rev-vdW-DF2": [-0.22, 1.61, -4.2, -1.2, 0.9], "r²SCAN+rVV10": [-0.03, 1.78, -6.0, -2.7, -0.3], "optB88-vdW": [-0.32, 1.57, -3.7, -0.8, 1.3], "RPBE": [-0.56, 1.57, -3.8, -0.9, 1.2], "bonds_at_the_saddle": "C–O 1.90 Å", "log10_prefactor": 13.0}, {"step": "CHCO* → CO* + CH*", "times": "3", "rev-vdW-DF2": [-1.19, 0.24, 11.0, 11.4, 11.7], "r²SCAN+rVV10": [-1.33, 0.2, 11.4, 11.8, 12.0], "optB88-vdW": [-1.13, 0.32, 10.1, 10.7, 11.0], "RPBE": [-1.11, 0.31, 10.2, 10.8, 11.1], "bonds_at_the_saddle": "C–C 1.59 Å", "log10_prefactor": 13.5}, {"step": "O2* → O2(g)", "times": "51/2", "rev-vdW-DF2": [1.7, 1.7, -1.0, 2.1, 4.2], "r²SCAN+rVV10": [1.71, 1.71, -1.1, 2.0, 4.1], "optB88-vdW": [1.73, 1.73, -1.3, 1.8, 3.9], "RPBE": [0.92, 0.92, 7.3, 8.9, 10.0], "log10_prefactor": 17.0}, {"step": "CH* + O* → HCO*", "times": "3", "rev-vdW-DF2": [0.4, 1.68, -4.6, -1.5, 0.7], "r²SCAN+rVV10": [0.52, 1.84, -6.3, -2.9, -0.4], "optB88-vdW": [0.36, 1.69, -4.6, -1.5, 0.7], "RPBE": [0.28, 1.66, -4.4, -1.3, 0.9], "bonds_at_the_saddle": "C–O 1.81 Å", "log10_prefactor": 13.3}, {"step": "HCO* → CO* + H*", "times": "3", "rev-vdW-DF2": [-1.08, 0.34, 10.3, 10.8, 11.2], "r²SCAN+rVV10": [-1.15, 0.31, 10.7, 11.2, 11.5], "optB88-vdW": [-1.01, 0.39, 9.8, 10.4, 10.9], "RPBE": [-1.15, 0.35, 10.2, 10.8, 11.2], "bonds_at_the_saddle": "C–H 1.19 Å", "log10_prefactor": 13.9}, {"step": "C* + O* → CO*", "times": "3", "rev-vdW-DF2": [-0.96, 1.84, -6.1, -2.7, -0.3], "r²SCAN+rVV10": [-0.79, 2.03, -8.2, -4.4, -1.8], "optB88-vdW": [-1.0, 1.84, -6.1, -2.7, -0.3], "RPBE": [-1.24, 1.8, -5.7, -2.4, 0.0], "bonds_at_the_saddle": "C–O 1.86 Å", "log10_prefactor": 13.5}, {"step": "CO* + O* → CO2*", "times": "9", "rev-vdW-DF2": [0.95, 1.43, -2.1, 0.6, 2.5], "r²SCAN+rVV10": [1.12, 1.54, -3.2, -0.3, 1.7], "optB88-vdW": [0.86, 1.39, -1.6, 1.0, 2.9], "RPBE": [0.38, 1.36, -1.2, 1.3, 3.1], "bonds_at_the_saddle": "O–C 1.78 Å", "log10_prefactor": 13.2}, {"step": "CO2* → CO2(g)", "times": "9", "rev-vdW-DF2": [0.17, 0.17, 12.3, 12.4, 12.5], "r²SCAN+rVV10": [0.27, 0.27, 11.3, 11.6, 11.8], "optB88-vdW": [0.23, 0.23, 11.7, 11.9, 12.1], "RPBE": [-0.11, 0.0, 13.0, 13.1, 13.1], "log10_prefactor": 14.0}, {"step": "H* + O* → OH*", "times": "3/2", "rev-vdW-DF2": [0.29, 1.29, 0.6, 2.9, 4.5], "r²SCAN+rVV10": [0.29, 1.4, -0.6, 1.9, 3.7], "optB88-vdW": [0.25, 1.3, 0.4, 2.8, 4.4], "RPBE": [0.3, 1.27, 0.8, 3.1, 4.7], "bonds_at_the_saddle": "O–H 1.36 Å", "log10_prefactor": 14.2}, {"step": "OH* + H* → H2O*", "times": "3/2", "rev-vdW-DF2": [0.03, 0.95, 4.0, 5.8, 7.0], "r²SCAN+rVV10": [0.17, 1.14, 2.0, 4.1, 5.5], "optB88-vdW": [-0.01, 0.94, 4.1, 5.8, 7.0], "RPBE": [-0.24, 0.77, 5.9, 7.3, 8.3], "bonds_at_the_saddle": "O–H 1.53 Å", "log10_prefactor": 14.1}, {"step": "H2O* → H2O(g)", "times": "3/2", "rev-vdW-DF2": [0.5, 0.5, 10.1, 10.8, 11.3], "r²SCAN+rVV10": [0.64, 0.64, 8.6, 9.6, 10.2], "optB88-vdW": [0.51, 0.51, 10.0, 10.7, 11.2], "RPBE": [0.08, 0.08, 13.0, 13.1, 13.1], "log10_prefactor": 15.2}]}, {"dose": "H2", "sum": "6 H2(g) + 6 O* → 6 H2O(g)", "steps": [{"step": "H2(g) → H2*", "times": "6", "rev-vdW-DF2": [-0.47, 0.0, 5.8, 5.7, 5.7], "r²SCAN+rVV10": [-0.65, 0.0, 5.8, 5.7, 5.7], "optB88-vdW": [-0.39, 0.0, 5.8, 5.7, 5.7], "RPBE": [-0.22, 0.0, 5.8, 5.7, 5.7]}, {"step": "H2* → 2 H*", "times": "6", "rev-vdW-DF2": [-0.57, 0.02, 13.0, 13.1, 13.1], "r²SCAN+rVV10": [-0.62, 0.01, 13.0, 13.1, 13.1], "optB88-vdW": [-0.53, 0.04, 13.0, 13.1, 13.1], "RPBE": [-0.53, 0.03, 13.0, 13.1, 13.1], "bonds_at_the_saddle": "H–H 1.17 Å", "log10_prefactor": 13.3}, {"step": "H* + O* → OH*", "times": "12", "values": "as above"}, {"step": "2 OH* → H2O* + O*", "times": "6", "rev-vdW-DF2": [-0.26, 0.11, 12.1, 12.2, 12.2], "r²SCAN+rVV10": [-0.11, 0.26, 10.5, 10.9, 11.1], "optB88-vdW": [-0.26, 0.11, 12.1, 12.2, 12.2], "RPBE": [-0.53, 0.0, 13.0, 13.1, 13.1], "bonds_at_the_saddle": "O–H 1.32 Å, H–O 1.14 Å", "log10_prefactor": 13.2}, {"step": "H2O* → H2O(g)", "times": "6", "values": "as above"}]}]}, "competing_reactions": {"fastest_steps_of_each_reactant_and_ligand": {"Rh(CH2CHCH2)3*": [{"step": "Rh(CH2CHCH2)3* → Rh(CH2CHCH2)2* + CH2CHCH2*", "values": "as above"}, {"step": "Rh(CH2CHCH2)3* → Rh(CH2CHCH2)2(CH2CHCH)* + H*", "rev-vdW-DF2": [-0.78, 0.2, 11.9, 12.2, 12.3], "r²SCAN+rVV10": [-0.87, 0.2, 11.9, 12.1, 12.3], "optB88-vdW": [-0.7, 0.23, 11.5, 11.8, 12.0], "RPBE": [-0.73, 0.22, 11.7, 12.0, 12.2], "bonds_at_the_saddle": "C–H 1.56 Å", "log10_prefactor": 13.9}, {"step": "Rh(CH2CHCH2)3* + H* → Rh(CH2CHCH2)2* + CH3CHCH2*", "note": "Its top isn't a converged saddle, but is held where a learned potential's was.", "rev-vdW-DF2": [-0.54, 0.28, 11.2, 11.8, 12.2], "r²SCAN+rVV10": [-0.57, 0.31, 10.8, 11.5, 12.0], "optB88-vdW": [-0.65, 0.24, 11.6, 12.2, 12.6], "RPBE": [-1.05, 0.05, 13.0, 13.1, 13.1], "log10_prefactor": 14.3}, {"step": "Rh(CH2CHCH2)3* → Rh(CH2CHCH2)3(g)", "rev-vdW-DF2": [2.86, 2.86, -12.1, -6.6, -2.8], "r²SCAN+rVV10": [3.39, 3.39, -17.6, -11.2, -6.8], "optB88-vdW": [2.84, 2.84, -11.9, -6.5, -2.7], "RPBE": [0.22, 0.22, 13.0, 13.1, 13.1], "log10_prefactor": 18.5}], "H2*": [{"step": "H2* → 2 H*", "values": "as above"}, {"step": "H2* → H2(g)", "values": "as above"}], "CH2CHCH2*": [{"step": "CH2CHCH2* → CH2CHCH* + H*", "values": "as above"}, {"step": "CH2CHCH2* + O* → CH2CHCH* + OH*", "rev-vdW-DF2": [0.35, 1.48, -1.2, 1.3, 3.0], "r²SCAN+rVV10": [0.28, 1.54, -1.8, 0.8, 2.6], "optB88-vdW": [0.43, 1.61, -2.6, 0.1, 2.0], "RPBE": [0.49, 1.65, -3.0, -0.2, 1.7], "bonds_at_the_saddle": "C–H 1.45 Å, H–O 1.30 Å", "log10_prefactor": 14.3}]}, "the_precursor_alone": {"about": "One dose and purge of the precursor on the clean face at 400 °C, in rev-vdW-DF2's simulation.", "gases_given_off_less_taken_up_per_nm2": {"H2(g)": 9.4, "C2H2(g)": 1.9, "Rh(CH2CHCH2)3(g)": -1.7}, "left_on_each_nm2": {"CCHC*": 3.6, "C2*": 0.53, "C*": 0.11}, "one_of_its_routes": "Rh(CH2CHCH2)3(g) → Rh(s) + 3 CCHC* + 6 H2(g)", "steps": [{"step": "Rh(CH2CHCH2)3(g) → Rh(CH2CHCH2)3*", "values": "as above"}, {"step": "Rh(CH2CHCH2)3* → Rh(CH2CHCH2)2* + CH2CHCH2*", "values": "as above"}, {"step": "Rh(CH2CHCH2)2* → Rh(CH2CHCH2)(CH2CHCH)* + H*", "values": "as above"}, {"step": "Rh(CH2CHCH2)(CH2CHCH)* → Rh(CH2CHCH2)* + CH2CHCH*", "values": "as above"}, {"step": "Rh(CH2CHCH2)* → Rh* + CH2CHCH2*", "values": "as above"}, {"step": "CH2CHCH2* → CH2CHCH* + H*", "times": "2", "values": "as above"}, {"step": "CH2CHCH* → CH2CHC* + H*", "times": "3", "values": "as above"}, {"step": "CH2CHC* → CHCHC* + H*", "times": "3", "values": "as above"}, {"step": "CHCHC* → CCHC* + H*", "times": "3", "values": "as above"}, {"step": "2 H* → H2*, with no saddle by assumption", "times": "6", "values": "as above"}, {"step": "H2* → H2(g)", "times": "6", "values": "as above"}, {"step": "Rh* → Rh(s)", "values": "as above"}]}, "by_thermodynamics": {"about": "Each reactant's most favourable overall reaction by itself or with the film, whatever its rate, among the calculated solids and this network's gases, by rev-vdW-DF2's free energy at 300 °C.", "Rh(CH2CHCH2)3": {"reaction": "Rh(CH2CHCH2)3(g) → Rh(s) + 21/4 C(s) + 15/4 CH4(g)", "electronic energy, and free energy at 200, 300 and 400 °C with each gas at 1 bar, in eV": {"rev-vdW-DF2": [-5.27, -6.95, -7.27, -7.58], "r²SCAN+rVV10": [-5.4, -7.09, -7.41, -7.71], "optB88-vdW": [-5.31, -6.99, -7.31, -7.62], "RPBE": [-4.77, -6.46, -6.78, -7.08]}, "agreement": "The functionals agree on the sign at 300 °C, where they differ by up to 0.63 eV, or 9% of its mean size."}, "O3": {"reaction": "3/2 Rh(s) + O3(g) → 3/2 RhO2(s)", "electronic energy, and free energy at 200, 300 and 400 °C with each gas at 1 bar, in eV": {"rev-vdW-DF2": [-5.55, -4.43, -4.21, -3.99], "r²SCAN+rVV10": [-6.35, -5.22, -5.01, -4.79], "optB88-vdW": [-5.94, -4.82, -4.6, -4.38], "RPBE": [-4.22, -3.1, -2.88, -2.67]}, "agreement": "The functionals agree on the sign at 300 °C, where they differ by up to 2.13 eV, or 51% of its mean size."}, "H2": "none"}, "decomposition_in_the_gas": {"method": "Single points in Gaussian bases in our DFT code, on PBE0-D3(BJ) structures, for the single steps that a search with the learned potential OrbMol-v2 found likeliest. Saddles have transition-state theory's rates, and bonds that break without one a ceiling, from rejoining at every collision. The rates are for 10 Pa of the vapour in 100 Pa of N2, and are forward ones alone, so less is lost where the products rejoin. Surfaces, chains and routes of several steps aren't counted, and can be far faster. Against 5 measured rates of silanes' and aluminium alkyls' eliminations at high pressure, the rates were off by a mean factor of 18.1 in ωB97M-V, 19.8 in PBE0-D3(BJ) and 86.0 in r²SCAN-D4. As free-energy barriers, in ωB97M-V, 8 differences between them of over 0.2 eV (0.68 on average) were 29% off, and 100% had the right sign. So ωB97M-V missed our pass mark (tenfold, with differences under 50% off and 85% right in sign). No transition metal's rate was checked, nor the slowing at low pressure. These rates aren't in the simulation.", "Rh(CH2CHCH2)3": {"fastest_at_400_°C": "Rh(CH2CHCH2)3 → Rh(CH2CHCH2)2 + CH2CHCH2", "doubts": ["Some of these results are doubtful; see the notes after them."], "log10 of a ceiling on the calculated channels' forward rate per second at 200, 300 and 400 °C": {"ωB97M-V": [-1.8, 1.6, 3.9], "PBE0-D3(BJ)": [-2.3, 1.6, 4.2], "r²SCAN-D4": [-3.0, 1.0, 3.7], "ωB97M(2)": [-7.4, -2.7, 0.6], "CCSD(T)": [-5.3, -1.0, 2.1]}, "notes_on_the_results": {"doubts": ["The total lacks Rh(CH2CHCH2)3 → RhH(CH2CHCH2)2 + CH2CCH2, which has no rate but may be faster.", "ωB97M-V's energy of Rh(CH2CHCH2)3 → Rh(CH2CHCH2)2 + CH2CHCH2 is 34 kJ/mol below CCSD(T)'s 261 (both electronic), so the main value is unsure.", "The energy of Rh(CH2CHCH2)3 → Rh(CH2CHCH2)2 + CH2CHCH2 by ωB97M(2) lies 51 kJ/mol outside the other functionals' 221 to 227 (all electronic). Either side may be wrong."]}}, "O3": {"fastest_at_400_°C": "O3 → O2 + O", "log10 of a ceiling on the calculated channels' forward rate per second at 200, 300 and 400 °C": {"ωB97M-V": [0.5, 1.8, 2.7], "PBE0-D3(BJ)": [0.5, 1.8, 2.7], "r²SCAN-D4": [-1.4, 0.2, 1.4], "ωB97M(2)": [0.3, 1.6, 2.5], "CCSD(T)": [-1.6, 0.1, 1.3]}}, "H2": {"fastest_at_400_°C": "H2 → 2 H", "log10 of a ceiling on the calculated channels' forward rate per second at 200, 300 and 400 °C": {"ωB97M-V": [-39.8, -31.6, -25.8], "PBE0-D3(BJ)": [-38.0, -30.1, -24.5], "r²SCAN-D4": [-39.4, -31.3, -25.6], "ωB97M(2)": [-39.8, -31.6, -25.8], "CCSD(T)": [-40.2, -31.9, -26.1]}}}}, "simulated_growth": {"about": "Simulated every 25 °C. Growth is the metal's atoms a nm² in the last cycle, and counts from 0.15. It's unlimited, as in chemical vapour deposition, if it's over 30 or if a dose of the precursor by itself still deposits over a quarter as much after 200 to 1,900 s of it, on the shared steps, which lack any traps or routes that this cycle's add. That deposit may then still be changing, by tenfold or more. What one reactant deposits otherwise is named at about that share, and etching is a net loss of the metal. Such rates assume an endless supply of gas. Self-limited growth needn't be saturated, since the cycle may clear the residues that stop a reactant by itself. A window is where growth is self-limited, the metal's share of the deposit is within 9 at.% of the film's, the precursor doesn't go on depositing with its residues, and no foreign solid is named. One is named only if it's favoured at the end of every dose (in unlimited growth, of the precursor's), among the elements and the incomplete set of compounds, nearly all binary, that were calculated. The face also has to hold over one atom a nm² of each of its foreign elements, even if only in whole ligands, so a solid may be favoured within a window too. Of several, the one that gains most for each of its atoms is named, though another may be more stable. Where the cycles swing, and no solid passes that test in all of them, one that passes it in over half of them is named. Wherever growth passed those tests as self-limited, up to five cycles were also run with the precursor's dose 100 times as long, and likewise with that of any co-reactant with Al or Zn. The precursor's part of a deposit is its metal, and that co-reactant's is all the rest. Unless that part was then under 4.5 atoms a nm², or under 7.5 times the usual growth, whole runs followed with the dose 10 and 100 times as long, and one that swings gives its mean. A rise from one length to the next is steep if each usual dose's length adds over 0.15 atoms a nm², and over a quarter of the usual growth. Growth doesn't count as self-limited where that part passes 45 atoms a nm² (80 for the precursor on a metal, with a co-reactant of Si or B, or with one of Al or Zn where the precursor alone deposits under 0.15) with or after a steep rise, even if it then levels off. Where the hundredfold dose gave under 45, but over 13.5 and over 22.5 times the usual growth, a dose 1,000 times as long was run too, which counts only if its own rise is steep. All those runs start from the clean face, which a longer dose can poison sooner, so a rise can be missed. The amounts are given up to 400 °C, and not for the further runs. All four functionals put every checked deposition from a halide, a carbonyl or RuO4 too far uphill, by about half of its enthalpy's mean size, so a lack of growth, or etching, may be false even where they agree.", "doubt": "Its outcome depends on steps whose tops weren't found. As the precursor lands, a ligand already lets go of much of its hold on the metal, so its binding includes that, and its first barriers aren't those of the whole molecule. Whether a search finds such a form is partly chance, and can make similar precursors' binding differ by over 2 eV. The precursor's carbon has no sink in the model's main runs, so any that stays shuts the face, and limits the growth by assumption. A lack of deposition by the precursor alone, or a window's upper end, is therefore no sign that it's stable. In the other limit, if its carbon can also become graphite with no barrier, which may be too easy, the precursor alone first goes on depositing at 175 °C in rev-vdW-DF2. Only bare C atoms and chains become graphite, so any other fragments can jam the face, and delay that by over 100 K. At 125 °C in rev-vdW-DF2; 150 °C in r²SCAN+rVV10 the cycles don't settle, but swing, and their mean is given. Such swings need the model's uniform layer, and may not be real.", "rev-vdW-DF2": {"outcomes": {"50 to 75 °C": "no growth of Rh", "100 to 125 °C": "self-limited growth", "150 °C": "self-limited growth, with solid C favoured", "175 to 400 °C": "self-limited growth", "425 to 650 °C": "unlimited growth, with solid C favoured"}, "°C": [100, 150, 200, 250, 300, 350, 400], "Rh in a cycle": [0.34, 1.1, 1.3, 1.3, 1.4, 1.4, 1.7], "Rh from the precursor alone, with no sink for its carbon": [0, 0, 0, 0, 0.0053, 0.045, 0.34], "Rh from the precursor alone, if its residues can form solids, and its carbon graphite, with no barrier": [0, 0, 1.4, 2.3, 20, 260, 140000], "atoms a nm² in a cycle with longer doses of Rh(CH2CHCH2)3": {"375 °C": {"times as long": [1, 10, 100], "Rh": [1.5, 2.9, 17]}, "400 °C": {"times as long": [1, 10, 100, 1000], "Rh": [1.7, 5.2, 40, 390]}}, "earlier_cycles_that_did_grow_where_the_last_doesn't,_if_ten_or_more": {"75 °C": 20}, "where_the_layer_swings_from_cycle_to_cycle_so_that_the_last_ones'_mean_is_given": "125 °C", "C left in broken ligands by its first dose": [12, 12, 12, 12, 12, 12, 12], "at_75_°C_where_the_cycles_give_no_growth": {"left_on_each_nm2": {"O*": 5.3, "CH3CO*": 4.7, "H*": 1.0, "CH*": 0.72}, "most_limiting_step": "CH3CO* → CO* + CH3*, in the dose and purge of O3. Its barrier on the bare face is 1.09 eV. Made ten times faster both ways, it raises the growth a few cycles later from 0.13 to 0.46, the most of 41 tried that pile up no residue. Over the last 20 of 200 more cycles the mean growth is 0.47 with that haste, and 0.13 without."}}, "r²SCAN+rVV10": {"outcomes": {"50 °C": "no growth of Rh, with solid Rh2O3 favoured", "75 to 425 °C": "self-limited growth", "450 to 650 °C": "unlimited growth, with solid C favoured"}, "°C": [100, 150, 200, 250, 300, 350, 400], "Rh in a cycle": [0.51, 1.2, 1.3, 1.3, 1.4, 1.4, 1.5], "Rh from the precursor alone, with no sink for its carbon": [0, 0, 0, 0, 0, 0.01, 0.074], "Rh from the precursor alone, if its residues can form solids, and its carbon graphite, with no barrier": [0, 0, 1.4, 1.6, 7.0, 75, 140000], "where_the_layer_swings_from_cycle_to_cycle_so_that_the_last_ones'_mean_is_given": "150 °C", "C left in broken ligands by its first dose": [12, 12, 12, 12, 12, 12, 12], "at_50_°C_where_the_cycles_give_no_growth": {"left_on_each_nm2": {"H*": 16, "O*": 13, "CH3CO*": 3.1, "RhO(CH2CHCH2)*": 1.5}, "most_limiting_step": "None was confirmed. Making H* + O* → OH* ten times faster both ways raises the growth a few cycles later from 3.7e-08 to 0.095, the most of 38 tried that pile up no residue, but that gain fades. Over the last 20 of 200 more cycles the mean growth is 0.002 with that haste, and 3.8e-08 without. No other step was followed so long."}}, "optB88-vdW": {"outcomes": {"50 to 100 °C": "no growth of Rh", "125 to 150 °C": "self-limited growth, with solid C favoured", "175 to 300 °C": "self-limited growth", "325 to 650 °C": "unlimited growth, with solid C favoured"}, "°C": [100, 150, 200, 250, 300, 350, 400], "Rh in a cycle": [0.13, 1.2, 1.3, 1.4, 1.8, 4.1, 7.0], "Rh from the precursor alone, with no sink for its carbon": [0, 0, 0, 0.029, 0.4, 2.7, 5.5], "Rh from the precursor alone, if its residues can form solids, and its carbon graphite, with no barrier": [0, 0.0058, 1.4, 3.6, 43, 470, 140000], "atoms a nm² in a cycle with longer doses of Rh(CH2CHCH2)3": {"275 °C": {"times as long": [1, 10, 100], "Rh": [1.5, 2.6, 14]}, "300 °C": {"times as long": [1, 10, 100, 1000], "Rh": [1.8, 5.4, 42, 410]}}, "C left in broken ligands by its first dose": [12, 12, 12, 12, 12, 12, 12], "at_100_°C_where_the_cycles_give_no_growth": {"left_on_each_nm2": {"CH3CO*": 4.9, "O*": 4.0, "CH*": 0.28, "CO*": 0.13}, "most_limiting_step": "CH3CO* → CO* + CH3*, in the dose and purge of H2. Its barrier on the bare face is 1.17 eV. Made ten times faster both ways, it raises the growth a few cycles later from 0.13 to 0.34, the most of 44 tried that pile up no residue. Over the last 20 of 200 more cycles the mean growth is 0.34 with that haste, and 0.13 without."}}, "RPBE": {"outcomes": {"50 to 100 °C": "no growth of Rh", "125 to 425 °C": "self-limited growth", "450 to 525 °C": "unlimited growth, with solid C favoured", "550 °C": "no growth of Rh", "575 to 650 °C": "etching"}, "°C": [100, 150, 200, 250, 300, 350, 400], "Rh in a cycle": [0.037, 0.87, 0.6, 0.48, 0.45, 0.41, 0.29], "Rh from the precursor alone, with no sink for its carbon": [0, 0, 0, 0, 0, 0.011, 0.046], "Rh from the precursor alone, if its residues can form solids, and its carbon graphite, with no barrier": [0, 1.1, 20, 34, 22, 16, 11], "atoms a nm² in a cycle with longer doses of Rh(CH2CHCH2)3": {"400 °C": {"times as long": [1, 10, 100], "Rh": [0.29, 0.97, 4.9]}}, "earlier_cycles_that_did_grow_where_the_last_doesn't,_if_ten_or_more": {"100 °C": 20}, "C left in broken ligands by its first dose": [9.2, 7.8, 5.4, 4.3, 4.0, 3.9, 3.8], "at_100_°C_where_the_cycles_give_no_growth": {"left_on_each_nm2": {"CH3CO*": 5.5, "O*": 4.2}, "most_limiting_step": "CH3CO* → CO* + CH3*, in the dose and purge of H2. Its barrier on the bare face is 1.25 eV. Made ten times faster both ways, it raises the growth a few cycles later from 0.036 to 0.14, the most of 34 tried that pile up no residue. Over the last 20 of 200 more cycles the mean growth is 0.23 with that haste, and 0.035 without."}}, "rev-vdW-DF2, if every adsorbate crowds every other": {"50 to 250 °C": "no growth of Rh, with solid RhO2 favoured", "275 to 425 °C": "self-limited growth", "450 °C": "growth; the deposit rises steeply with a longer dose of Rh(CH2CHCH2)3, to several layers", "475 to 650 °C": "unlimited growth, with solid C favoured"}}, "one_simulated_cycle": {"about": "Cycle 3 of rev-vdW-DF2's simulation at 275 °C, on each nm². Only the largest amounts are given.", "doses": [{"dose": "Rh(CH2CHCH2)3", "gases_given_off_less_taken_up": {"H2(g)": 8.0, "Rh(CH2CHCH2)3(g)": -1.3, "C2H2(g)": 0.021}, "left_after_its_purge": {"CCHC*": 4.0}}, {"dose": "O3", "gases_given_off_less_taken_up": {"O2(g)": 24000000, "O3(g)": -16000000, "CO2(g)": 12, "H2O(g)": 2.0}, "left_after_its_purge": {"O*": 15}}, {"dose": "H2", "gases_given_off_less_taken_up": {"H2(g)": -15, "H2O(g)": 15}, "left_after_its_purge": {}}]}, "simulated_window_up_to_400_°C": {"rev-vdW-DF2": "100 to 125 and 175 to 400 °C", "r²SCAN+rVV10": "75 to 400 °C", "optB88-vdW": "175 to 300 °C", "RPBE": "125 to 400 °C", "agreement": "All have one, and share 175 to 300 °C.", "rev-vdW-DF2, if every adsorbate crowds every other": "275 to 400 °C", "rev-vdW-DF2, if the steps whose tops weren't found have no barrier": "75 to 125 and 175 to 400 °C", "what the precursor's own deposition leaves of each window if its carbon can also become graphite with no barrier": {"rev-vdW-DF2": "100 to 125 °C", "r²SCAN+rVV10": "75 to 175 °C", "optB88-vdW": "none", "RPBE": "125 °C"}, "caveat": "Within rev-vdW-DF2's window, a long dose of the precursor by itself favours solid C. It might go on decomposing on that solid, which the model can't show, so a real window may end far lower.", "solids_within_a_cycle": "At 275 °C rev-vdW-DF2 favours solid C after Rh(CH2CHCH2)3, by 1.17 eV an atom; and RhO2 after O3, by 1.21 eV an atom. The model keeps such atoms on top, for another dose to remove, so a real film may be less pure, or that solid.", "self-limited growth, without the window's other conditions": {"rev-vdW-DF2": "100 to 400 °C", "r²SCAN+rVV10": "75 to 400 °C", "optB88-vdW": "125 to 300 °C", "RPBE": "125 to 400 °C"}}}